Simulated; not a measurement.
{"formula": "YbIn3", "space_group": "Pm-3m", "property": "sound speeds, the Debye temperature, and rough estimates of the thermal conductivity", "method": {"name": "Christoffel's equation for sound, starting from the crystal as relaxed in vdW-DF-cx", "program": "VASP 6.6.1", "run_in": "vdW-DF-cx", "by_quantity": ["Debye temperature, longitudinal speed of sound, transverse speed of sound: vdW-DF-cx, from the elastic constants"], "in_general": "The elastic constants, from strained cells in the ground state's own method, give the speeds and the Debye temperature. Cahill's model gives the conductivity of a glass, and Slack's formula a rough one for the crystal, with no scattering calculated and the anharmonicity guessed from Poisson's ratio. In our test on 51 measured crystals, with r²SCAN's elastic constants, Slack's was typically off by a factor of 2.6, either way. The ground state's own program gives the stresses. Our own scripts fit the elastic constants to them, and apply the published formulas."}, "values": {"longitudinal_sound_speed_of_a_polycrystal_in_km/s": 3.34, "shear_sound_speed_of_a_polycrystal_in_km/s": 1.91, "Debye_mean_of_the_sound_speeds_in_km/s": 2.12, "highest_sound_speed_in_any_direction_in_km/s": 3.44, "lowest_sound_speed_in_any_direction_in_km/s": 1.73, "acoustic_impedance_of_a_polycrystal_in_MRayl": 30.2, "Debye_temperature_from_the_elastic_constants_in_K": 219, "least_lattice_thermal_conductivity_at_300_K_by_Cahill's_model_in_W/(m_K)": 0.46, "lattice_thermal_conductivity_at_300_K_by_Slack's_formula_in_W/(m_K)": null}, "structure": {"cell": {"a": 4.566}, "sites": [["Yb", "1a", 0, 0, 0], ["In", "3c", 0, 0.5, 0.5]], "relaxed_in": "vdW-DF-cx", "starting_structure": "a measured one from the Crystallography Open Database"}, "notes_on_the_results": {"notes": ["Sound, from the elastic constants by VASP's vdW-DF-cx: in a polycrystal 3.34 km/s lengthwise and 1.91 in shear, from a bulk modulus of 57.0 GPa, a shear modulus of 32.9 GPa and a density of 9.03 g/cm³. Its acoustic impedance is 30.2 MRayl.", "The three waves' speeds in km/s are 3.21, 2.04 and 2.04 along a. Over all directions they range from 1.73 to 3.44.", "Debye temperature: 219 K, from a mean speed of 2.12 km/s, which is over the single crystal's directions and weights the slowest waves most.", "Cahill's model gives 0.46 W/(m K) at 300 K for the conductivity that its lattice would have as a glass, which is roughly the least that it could have.", "In vdW-DF-cx it is a metal, whose electrons carry and scatter heat, so Slack's estimate is left out."]}, "run_times": {"this_calculation": ["The learned potential PET-OMat, finite-difference Hessian to precondition DFT's relaxation, 2 runs (4 atoms): 1 s each on 4 vCPUs (Intel Xeon).", "VASP, vdW-DF-cx relaxation in a fixed cell for the elastic constants, 2 runs (4 atoms, 16×16×16 k-mesh, 1 step): 6.5 to 7.7 min each on 16 vCPUs.", "Together these used 3.8 vCPU-hours."]}}